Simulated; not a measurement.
{"formula": "YMg4Au2", "space_group": "P4_2/mnm", "property": "Mössbauer parameters", "of": {"nucleus": "197Au"}, "method": {"name": "r²SCAN", "program": "dft", "known_error": "Those of linear gold(I) were 11 to 38% too small, and those of square-planar gold(III) up to 1.9 mm/s off, most of all where the measured one is near zero."}, "notes": ["Spin–orbit coupling is left out, which can move the gradients at and beside Au. In our tests it moved some heavy elements' by next to nothing, and Bi's in Bi₂Se₃ by over half.", "The line was fitted to shifts from −1.47 to +2.45 mm/s, so one outside that range may be further off."], "values": {"sites": {"Au": {"isomer_shift_mm_per_s": null, "quadrupole_splitting_mm_per_s": 0.66, "Vzz_1e21_V_per_m2": 5.85, "asymmetry": 0.66, "Vzz_axis": "along c"}}}, "structure": {"cell": {"a": 8.566, "c": 4.098}, "sites": [["Y", "2a", 0, 0, 0], ["Mg", "8i", 0.1665, 0.592, 0], ["Au", "4f", 0.3052, 0.3052, 0]], "relaxed_in": "r²SCAN", "starting_structure": "a calculated one from the Alexandria database"}, "ground_state": {"method": "r²SCAN", "program": "dft", "energy_above_hull_meV_per_atom": 44, "magnetic_order": "none"}, "notes_on_the_results": {"notes": ["The parameters are for atoms at rest. Velocities are for the γ ray of 77.3 keV. The splitting has the sign of eQVzz, for the ground level's tabulated quadrupole moment Q of +547 mb (Stone, IAEA, INDC(NDS)-0833, 2021).", "At Au the isomer shift comes out as +6.09 mm/s.", "At Au, a coarser mesh of k-points changes the quadrupole splitting by 0.06 mm/s.", "By Löwdin's projections in the DFT code, Au's d orbitals hold 9.77 electrons, and dxy + dx²−y² − (dxz + dyz)/2 − dz² is 0.00, with z along the axis of Vzz. These counts move charge from anions to cations, so they compare only between sites with like neighbours, and to about 0.03 electron. A positive imbalance makes Vzz more positive, but uneven p orbitals, which aren't counted, often outweigh it.", "The isomer shift is against a source in Pt, from the density at the nucleus by a straight line that is fitted to the measured shifts of 12 sites. It misses those by nearly a fifth of their range, so the shift isn't given as a value."]}, "run_times": {"this_property": ["r²SCAN single point with electric field gradients (14 atoms, 648 k-points): 2.2 min on 4 vCPUs (Intel Xeon).", "r²SCAN single point with electric field gradients on a coarser k-mesh as a check (14 atoms, 300 k-points): 58 s on 4 vCPUs (Intel Xeon).", "r²SCAN single point (14 atoms, 300 k-points): 38 s on 4 vCPUs (AMD EPYC).", "Together these used 15 vCPU-minutes."]}}